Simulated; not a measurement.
{"subject": "Diffusion of one Re adatom on bare tetragonal W₂N(001), of the β-Mo₂N type", "series": ["Adatoms on bare tetragonal W₂N(001), of the β-Mo₂N type, in which the adatom changes", "Re adatoms on bare faces of compounds and semiconductors, in which the substrate changes"], "substrate": "The cell has W₆₄N₃₂ and one adatom, in 12.10 × 12.10 Å at 90°, and is 21.8 Å high. The slab was cut from the bulk crystal, with 4 atomic layers. The lowest 2 are held at the bulk's places. The best arrangements from annealing with the learned potential PET-MAD-S were at most 0.01 eV lower in DFT. Its lattice constants are r²SCAN+rVV10's. This ordered crystal is a model of the cubic phase, whose N atoms are disordered. So a structure in which the slab's atoms have moved far can count some of that gain as binding. The clean slab was relaxed in each semilocal method, also from one random shake, which found nothing lower by over 0.02 eV.", "method": {"rev-vdW-DF2": "Plane-wave PAW in the DFT code, with a cutoff of 510 eV (the middle of a smooth one), 3 × 3 k-points centred on Γ, Gaussian smearing of 0.15 eV extrapolated to zero, and a dipole correction. Spin is collinear, with a free moment. Each site and saddle is converged to 0.03 eV/Å on DFT's own forces, and each saddle's DFT curvature along its path is negative or nearly zero, unless a doubt says otherwise. Forces had an SCF tolerance of 1e-6 eV an atom, which is looser than the default. Each energy had the default, and the program's search for lower electronic states. In a magnetic slab that search keeps the order of the slab's moments.", "r²SCAN+rVV10": "Converged in the same way in the same cell, with a cutoff of 510 eV. Its points began at rev-vdW-DF2's, and it had no search of its own for other sites or paths.", "RPBE": "Converged in the same way in the same cell, with a cutoff of 510 eV. Its points began at rev-vdW-DF2's, and it had no search of its own for other sites or paths.", "search": "The learned potential PET-MAD-S v1.6.0 and then PET-OMAD-S v1.0.0, corrected to this case's 29 rev-vdW-DF2 points, proposed the structures. From 9 unlike places it found 3 sites and traced 2 paths between sites. Exchange with the surface's atoms isn't covered. Every energy here is DFT's, but which sites a saddle joins, and the stability of each point in other directions, rest on that corrected potential.", "left_out": "The energies have no zero-point or thermal part, and no spin–orbit coupling. The cell is neutral, and the surface has no defects but those named."}, "known_errors": ["Against 87 measured barriers on flat faces, mostly of metals, r²SCAN+rVV10's median error is 26% (0.08 eV), more often too high than too low, which misses our mark of 20%. Between cases that share an adatom or a substrate and differ by over 0.1 eV, it has the right order in 169 of 186 pairs, with a mean error of 47% of the mean difference. The measurements have errors too, and those of different laboratories sometimes differ severalfold. Only 9 of them aren't on metals (Ge(001), Si(001), TiO2(110), graphene), and there the median error is 31% (0.09 eV), or 26% in PBEsol.", "Against 26 measured adsorption energies of metal atoms, nearly all on metals, r²SCAN+rVV10's median error is 26% (0.53 eV; always guessing the measured median gives 15%), and it binds too strongly in 21. That misses our mark of 10%.", "A harder search from other starts, begun on another potential, was made for 19 random cases of this sort (4 slower ones, on the less symmetric faces above all, had not ended, and may do worse). It changed 1 of 18 barriers by over 0.03 eV (+0.12 eV), and 3 more had a value in only one of the searches. Rearranged structures are only met by chance, and it met one over 0.1 eV below the usual search's lowest in 4 of those cases. In one its lowest site was 0.1 eV (3%) lower.", "Thicker or wider slabs of this sort weren't tried with an adatom."], "meanings": "An adsorption energy is from the clean slab and the free atom, and is negative where the atom binds. A barrier for hopping is the highest saddle on the lowest route that was found from the adatom's lowest site to a copy of it, less that site's energy. A structure counts as rearranged, and not as a site, if an atom of the slab has left its place, or if the adatom lies over 2 Å below where it would touch the slab from above (by covalent radii).", "doubts": ["Some of these results are doubtful; see the notes after them."], "energies_eV": {"barrier for hopping, in the easiest direction": {"rev-vdW-DF2": 1.416, "r²SCAN+rVV10": 1.322, "RPBE": 1.319}, "adsorption energy": {"rev-vdW-DF2": -5.949, "r²SCAN+rVV10": -5.744, "RPBE": -4.887}, "adsorption energy in the rearranged structure": {"rev-vdW-DF2": -7.177}}, "agreement_between_methods": ["The barrier for hopping spans 0.097 eV among these 3 methods, or 7% of their mean size.", "The adsorption energy spans 1.062 eV among these 3 methods, or 19% of their mean size.", "They agree on the sign of each energy that more than one of them gives."], "rates_per_second": {"about": "At 25, 100, 250 and 400 °C, for crossing one copy of that saddle from the site that its barrier counts from, by transition-state theory with no tunnelling or recrossing. Every method takes rev-vdW-DF2's prefactors, which treat the adatom alone, on a held slab, as a quantum harmonic oscillator. The prefactors haven't been checked against measurements, and an error of 0.1 eV in a barrier changes a rate 49-fold at 25 °C and 5.6-fold at 400 °C.", "hopping, in the easiest direction": {"prefactor": "1.3e12, 1.3e12, 1.3e12, 1.3e12 (from vibrations of 1.7, 2.7 and 4.5 THz at the site, and 3.2 and 4.9 THz across the saddle)", "rev-vdW-DF2": "1.5e-12, 9.9e-8, 3.0e-2, 3.3e1", "r²SCAN+rVV10": "5.9e-11, 1.8e-6, 2.4e-1, 1.7e2", "RPBE": "6.7e-11, 2.0e-6, 2.6e-1, 1.8e2", "fastest_over_slowest": "44, 20, 8.6, 5.3"}}, "routes_in_rev-vdW-DF2": {"barrier for hopping, in the easiest direction": "Routes of this height span the whole plane. On the corrected potential one of them has 2 moves, of 2.5 and 2.6 Å, and advances by (-3.0, -3.0) Å."}, "sites_and_saddles_in_rev-vdW-DF2": {"lowest site": {"nearest_neighbours_A": "2 W at 2.52, 1 W at 2.64, 1 W at 2.65", "height_over_the_clean_slab's_outermost_atom_A": 1.38, "most_displaced_atom_of_the_slab": "W, by 0.18 Å", "adatom's_Bader_charge_e": -0.47, "adatom's_Hirshfeld_moment_muB": 0.0, "change_in_the_work_function_eV": -0.13, "atoms_around_the_adatom_A": "Re 0.00 0.00 0.00; W -1.39 1.40 -1.56; W 1.40 -1.40 -1.56; W -1.47 -1.47 -1.63; W 1.48 1.48 -1.63; N -3.09 0.02 -1.46; N 0.02 -3.09 -1.46; N -0.01 3.09 -1.46; N 3.09 -0.01 -1.46; W 0.00 0.00 -3.45"}, "saddle of the hop": {"energy_over_the_lowest_site_eV": 1.416, "nearest_neighbours_A": "1 W at 2.35, 1 W at 2.43", "height_over_the_clean_slab's_outermost_atom_A": 1.61, "most_displaced_atom_of_the_slab": "N, by 0.21 Å", "adatom's_Bader_charge_e": -0.26, "adatom's_Hirshfeld_moment_muB": 0.86, "cell's_moment_muB": 0.91, "change_in_the_work_function_eV": -0.06, "adatom's_rough_share_of_the_motion_along_the_path": 0.68, "atoms_around_the_adatom_A": "Re 0.00 0.00 0.00; W -0.01 -1.37 -1.91; W 0.10 1.64 -1.78; N -1.76 0.16 -1.69; N 1.46 -2.95 -1.68; W 2.89 -1.34 -1.87; N 1.48 3.20 -1.63; W 2.96 1.62 -1.96; W -3.15 -1.45 -1.86; W 1.48 0.19 -3.66; W -3.12 1.66 -1.97; W -1.58 0.09 -3.84"}, "other site 1": {"energy_over_the_lowest_site_eV": 0.543, "nearest_neighbours_A": "1 N at 1.97, 1 W at 2.35, 2 W at 2.73", "height_over_the_clean_slab's_outermost_atom_A": 1.37, "most_displaced_atom_of_the_slab": "N, by 0.47 Å", "adatom's_Bader_charge_e": -0.16, "adatom's_Hirshfeld_moment_muB": 0.0, "change_in_the_work_function_eV": -0.13, "atoms_around_the_adatom_A": "Re 0.00 0.00 0.00; N -0.81 0.81 -1.60; W 1.15 -1.15 -1.69; W -1.99 -1.05 -1.54; W 1.05 1.99 -1.55; W -2.20 2.20 -1.79; W -0.51 0.51 -3.64; N 2.60 -2.59 -1.41"}, "rearranged structure": {"energy_over_the_lowest_site_eV": -1.228, "nearest_neighbours_A": "1 N at 1.92, 1 W at 2.44, 1 W at 2.48", "height_over_the_clean_slab's_outermost_atom_A": 1.3, "most_displaced_atom_of_the_slab": "N, by 1.78 Å, with its neighbours 1 Re at 1.92, 1 W at 2.00, 1 W at 2.01 Å", "adatom's_Bader_charge_e": -0.08, "adatom's_Hirshfeld_moment_muB": 0.7, "cell's_moment_muB": 0.78, "change_in_the_work_function_eV": 0.09, "atoms_around_the_adatom_A": "Re 0.00 0.00 0.00; N 1.91 -0.08 -0.21; W -1.04 1.47 -1.65; W -1.10 -1.64 -1.50; W 2.10 1.45 -1.50; W 2.07 -1.49 -1.61; W 0.56 -0.10 -3.46; N -0.98 -1.56 -3.59; N -2.54 3.00 -1.34; W -2.51 -0.09 -3.32"}}, "clean_surface": {"work_function_eV": {"rev-vdW-DF2": 4.22, "r²SCAN+rVV10": 3.87, "RPBE": 3.7}, "top_layer's_d_band_centre_from_the_Fermi_level_eV": {"rev-vdW-DF2": {"W": -0.22}}, "largest_Hirshfeld_moment_of_an_atom_muB": {"rev-vdW-DF2": 0.0, "r²SCAN+rVV10": 0.42, "RPBE": 0.0}}, "free_atom": {"moment_muB": {"rev-vdW-DF2": 5.0, "r²SCAN+rVV10": 5.0, "RPBE": 5.0}}, "notes_on_the_results": {"doubts": ["In r²SCAN+rVV10 another search's lowest site relaxed into a rearranged structure, 1.63 eV under its own. So its barriers are those of a metastable adatom.", "In RPBE another search's lowest site relaxed into a rearranged structure, 1.55 eV under its own. So its barriers are those of a metastable adatom.", "The search met a structure in which the atom has gone beneath the surface, or displaced or reacted with its atoms, and which is 1.23 eV lower in rev-vdW-DF2. So any barriers are those of a metastable adatom, and the barrier to that structure, which wasn't calculated, may be lower.", "The methods give the adatom unlike spins at its lowest site, with 0.0 μB in rev-vdW-DF2, 1.4 μB in r²SCAN+rVV10 and 0.2 μB in RPBE.", "The clean slab is magnetic in r²SCAN+rVV10 (up to 0.42 μB on an atom), but not in rev-vdW-DF2 and RPBE. That magnetism may be an error of the functional, which its values then carry."]}, "run_times": ["r²SCAN+rVV10 relaxation of a clean slab (96 atoms): 4,241 s on 16 vCPUs (AMD EPYC).", "rev-vdW-DF2 relaxation of a clean slab, 2 runs (96 atoms): 83 to 609 s each on 16 vCPUs (AMD EPYC).", "search for sites and paths on the learned potential PET-MAD-S v1.6.0 (97 atoms): 158 s on 8 vCPUs (Intel Xeon).", "rev-vdW-DF2 single points that steer the search in the DFT code, 6 runs (97 atoms): 20 to 26 s each on one H100.", "search for sites and paths on the learned potential PET-OMAD-S v1.0.0, corrected to the DFT points so far, 3 runs (97 atoms): 170 to 292 s each on 8 vCPUs (AMD EPYC, Intel Xeon).", "rev-vdW-DF2 points that settle a minimum, and its search for lower states, in the DFT code, 3 runs (97 atoms): 64 to 84 s each on one H100.", "rev-vdW-DF2 points that settle a saddle, and its search for lower states, in the DFT code (97 atoms): 83 s on one H100.", "rev-vdW-DF2 single point of a clean slab, with the search for lower states, in the DFT code (96 atoms): 494 s on 16 vCPUs (AMD EPYC).", "rev-vdW-DF2 states of a free atom in the DFT code (1 atoms): 25 s on 8 vCPUs (AMD EPYC).", "rev-vdW-DF2 single points for the adatom's vibrations in the DFT code, 2 runs (97 atoms): 40 to 46 s each on one H100.", "r²SCAN+rVV10 single point of a clean slab, with the search for lower states, in the DFT code (96 atoms): 2,862 s on 16 vCPUs (AMD EPYC).", "r²SCAN+rVV10 states of a free atom in the DFT code (1 atoms): 32 s on 8 vCPUs (AMD EPYC).", "r²SCAN+rVV10 points that settle a minimum, and its search for lower states, in the DFT code, 2 runs (97 atoms): 101 to 106 s each on one H100.", "r²SCAN+rVV10 points that settle a saddle, and its search for lower states, in the DFT code (97 atoms): 152 s on one H100.", "RPBE relaxation of a clean slab, 2 runs (96 atoms): 103 to 472 s each on 16 vCPUs (AMD EPYC).", "RPBE single point of a clean slab, with the search for lower states, in the DFT code (96 atoms): 574 s on 16 vCPUs (AMD EPYC).", "RPBE states of a free atom in the DFT code (1 atoms): 13 s on 8 vCPUs (AMD EPYC).", "RPBE points that settle a minimum, and its search for lower states, in the DFT code, 2 runs (97 atoms): 53 to 90 s each on one H100.", "RPBE points that settle a saddle, and its search for lower states, in the DFT code (97 atoms): 92 s on one H100."]}